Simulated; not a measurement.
{"formula": "PdAu5Ga4", "space_group": "C2/m", "property": "optical response and colour of a metal", "method": {"name": "r²SCAN", "program": "dft", "known_error": "In our tests on 21 metals, its reflectance near 633 nm missed the measured one by 4 percentage points in the median, but by 19 to 28 in copper, TiN and AuAl₂, and in an earlier test by 38 in VN."}, "notes": ["The spectrum is that of independent particles, without local fields or spin–orbit coupling. The free electrons' damping isn't calculated, but taken as 0.1 eV. The transitions between bands are smeared by 0.1 eV, and their lifetimes, which would smooth peaks and dips, are left out.", "A reflectance is a flat surface's at normal incidence, and the colour is that of its mirror reflection in daylight. They and ε are means over polarisations. The film is free-standing and has that mean ε, and the sunlight is AM1.5G. The sphere is far smaller than the wavelength, and a value for a range is a mean over photon energy.", "r²SCAN puts the filled d bands of Au too high, so any transitions from them begin too low, in a true metal by some tenths of an eV.", "The lowest plasmon is taken as the first energy at which ε₁ rises through zero with an ε₂ under 2, or under 5 if that zero is sharp. The strongest peak of energy loss can lie far higher. Over 8 eV ε₁ often grazes zero, so the plasmon can be many eV wide, and another zero could have counted. Its energy hasn't been tested against measurement."], "structure": {"cell": {"a": 18.424, "b": 3.572, "c": 5.586, "beta": 100.25}, "sites": [["Pd", "2a", 0, 0, 0], ["Au", "2c", 0, 0, 0.5], ["Au", "4i", 0.2953, 0, 0.8869], ["Au", "4i", 0.3142, 0, 0.3983], ["Ga", "4i", 0.1221, 0, 0.2935], ["Ga", "4i", 0.4258, 0, 0.1803]], "relaxed_in": "r²SCAN", "starting_structure": "a calculated one from the Alexandria database"}, "values": {"unscreened_plasma_energy_of_free_electrons_eV": 5.86, "least_unscreened_plasma_energy_over_polarisations_eV": 5.29, "polarisation_of_plasmon_and_onset": "in the direction in which the crystal conducts best", "lowest_plasmon_eV": 10.63, "interband_onset_eV": null, "reflectance_percent": {"450 nm": 60, "550 nm": 62, "633 nm": 70, "650 nm": 71}, "permittivity_at_633_nm": {"ε1": -13, "ε2": 15}, "interband_ε2": {"0.5 eV": 105, "0.75 eV": 75, "1 eV": 40, "1.25 eV": 26, "1.5 eV": 22, "2 eV": 14, "3 eV": 10, "5 eV": 5.3}, "plasmonic_quality_−ε1/ε2_at_633_nm": 0.89, "colour_CIELAB": {"L*": 84, "a*": 3, "b*": 3, "C*": 4}, "sunlight_absorbed_by_an_opaque_piece_percent": 27, "daylight_through_a_10_nm_film_percent": 28, "width_of_hyperbolic_range_eV": 0.0, "absorption_of_a_small_sphere_in_water_um2_per_um3": {"400 to 700 nm": 18, "700 to 1350 nm": 3.3}, "mean_interband_ε2_from_800_to_2500_nm": 50}, "ground_state": {"method": "r²SCAN", "program": "dft", "energy_above_hull_meV_per_atom": 30, "magnetic_order": "none"}, "notes_on_the_results": {"notes": ["The free electrons' plasma energy is 5.86 eV (6.2 along b, 6.0 at 40° from c and 5.3 at 30° from a). The plasmon is given for light polarised in the direction in which the crystal conducts best. With the transitions between bands, the lowest plasmon lies at 10.63 eV, where that polarisation's ε₁ rises through zero and ε₂, with the free electrons' part, is 2.0.", "For light polarised in the direction in which the crystal conducts best, the ε₂ of the transitions between bands is already over 1 at 0.3 eV, the lowest energy that is looked at, so no onset is given. A clear window, in which it stays under 1 just above the plasmon, is looked for only where the plasmon lies under 5 eV.", "At 633 nm, depending on the polarisation, the reflectance runs from 68 to 75%, a contrast of 7 points.", "The absorption of a small sphere of it in water has no strong, clear peak between 0.5 and 5 eV, but rises to 95 μm² per μm³ by 5 eV. The sphere's plasmon needs ε₁ near −3.5 and a small ε₂."]}, "run_times": {"this_property": ["r²SCAN single point with independent-particle optics (10 atoms, 336 k-points, 168-point k-mesh for the optics, 144 bands, k·p interpolation between the k-points): 42 s on 16 vCPUs (AMD EPYC)."]}}